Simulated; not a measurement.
{"material": "WS₂ on Sb₂Te₃", "family": "stacked monolayers of unlike semiconductors", "design": {"first": "Sb2Te3", "second": "WS2"}, "what": "The band offsets of one monolayer on another. The barrier for an electron is the second sheet's conduction edge less the first's, and for a hole the first's valence edge less the second's. Where a sheet's two faces are of different elements, the one named last faces the other sheet. A polar sheet's free structure may be given either way up. No sheet's stability was tested. Structures are Cartesian, in Å.", "method": "Each free sheet is relaxed in r²SCAN+rVV10 within its structure type, after a rough relaxation in PBEsol. Its band edges against the vacuum are HSE06's, with r²SCAN's shift by spin–orbit coupling. A slightly strained common cell, relaxed in r²SCAN+rVV10, adds the dipole that joining makes. It stands for a twisted or incommensurate stack, on which the spacing and binding depend. The sheets' mixing of states and screening of each other are left out, as are excitons, and an alloy is one ordered cell. All is in VASP, without spin polarisation.", "check_against_measurements": {"summary": "No barrier for electrons was scored against a measurement in this family. Five between dichalcogenides of Mo, W or Pt were missed by 0.07 eV on average (Baranowski 2017, Li 2021, Catanzaro 2023, Zhao 2024, Zhang 2025). The one that was found for another sheet, from MoS₂ into BN, is converted from two measurements for holes that disagree (Xing 2020, Huberich 2026), and the calculation is 1.3 eV under their mean. The barrier for holes failed its check, mostly through doubtful measurements that it missed by up to 2.8 eV, as from WSe₂ into SnS₂ (Zribi 2019). It was 0.4 to 0.5 eV too small into BN from three dichalcogenides (Ulstrup 2019, Sushko 2020, Magorrian 2022), and 0.4 too large from MoSe₂ into PbI₂ (Xiao 2020). From WS₂ into GaS it is 0.97 eV, against 0.58 for stoichiometric GaS and 0.92 for a sulphur-poor film (Lu 2021). The least change below is a guess from those misses. No binding energy was checked.", "properties": {"barrier for electrons": {"bar": "unchecked", "least_change_taken_as_resolved": "0.6 eV"}}, "failed": {"barrier for holes": "an error in a change of 1.12 eV, against a bar of 0.35 and 1.07 for predicting no change, mostly through three doubtful measurements among nine"}}, "first": {"name": "Sb2Te3", "formula": "Sb2Te3", "structure_type": "five planes, like Bi₂Te₃", "edges_against_the_facing_vacuum_eV": {"r2SCAN": {"valence": -5.108, "conduction": -4.169}, "HSE06": {"valence": -5.252, "conduction": -4.156}, "HSE06_with_spin_orbit_shift": {"valence": -5.186, "conduction": -4.468}}, "edges_in_this_cell's_zone": ["0.35 Å⁻¹ from Γ", "Γ"], "gap_eV": 0.718, "least_direct_gap_eV": 0.953, "vacuum_rise_from_far_to_facing_side_eV": 0.0, "before_relaxing": {"symbols": ["Te", "Sb", "Te", "Sb", "Te"], "cell": [[4.245, 0.0, 0.0], [-2.1225, 3.676278, 0.0], [0.0, 0.0, 19.66]], "positions": [[0.0, 0.0, 7.0], [0.0, 2.450852, 8.415], [2.1225, 1.225426, 9.83], [0.0, 0.0, 11.245], [0.0, 2.450852, 12.66]]}, "relaxed": {"symbols": ["Te", "Sb", "Te", "Sb", "Te"], "cell": [[4.262789, 0.0, 0.0], [-2.131394, 3.691684, 0.0], [0.0, 0.0, 21.381159]], "positions": [[0.0, 0.0, 7.0], [0.0, 2.461122, 8.701821], [2.131394, 1.230561, 10.690579], [-0.0, 0.0, 12.679337], [0.0, 2.461122, 14.381159]]}}, "second": {"name": "WS2", "formula": "WS2", "structure_type": "trigonal prisms, like MoS₂", "edges_against_the_facing_vacuum_eV": {"r2SCAN": {"valence": -5.894, "conduction": -3.929}, "HSE06": {"valence": -6.093, "conduction": -3.777}, "HSE06_with_spin_orbit_shift": {"valence": -5.878, "conduction": -3.834}}, "edges_in_this_cell's_zone": ["K", "K"], "gap_eV": 2.044, "least_direct_gap_eV": 2.044, "vacuum_rise_from_far_to_facing_side_eV": -0.0, "before_relaxing": {"symbols": ["S", "W", "S"], "cell": [[3.1702, 0.0, 0.0], [-1.5851, 2.745474, 0.0], [0.0, 0.0, 17.166287]], "positions": [[0.0, 1.830316, 7.0], [0.0, 0.0, 8.583144], [0.0, 1.830316, 10.166287]]}, "relaxed": {"symbols": ["S", "W", "S"], "cell": [[3.173337, 0.0, 0.0], [-1.586668, 2.74819, 0.0], [0.0, 0.0, 17.126216]], "positions": [[-0.0, 1.832127, 7.0], [-0.0, 0.0, 8.563108], [-0.0, 1.832127, 10.126216]]}}, "alignment": "type I, with both carriers lowest in Sb₂Te₃", "barriers_from_first_into_second_eV": {"electron": 0.677, "hole": 0.65}, "stack": {"principal_strains": [[-0.0076, -0.0076], [0.0078, 0.0078]], "spacing_A": 3.524, "rigid_binding_meV_per_A2": 15.75, "rise_of_second_sheet_by_the_dipole_eV": 0.042, "before_relaxing": {"symbols": ["Te", "Sb", "Te", "Sb", "Te", "Te", "Sb", "Te", "Sb", "Te", "Te", "Sb", "Te", "Sb", "Te", "Te", "Sb", "Te", "Sb", "Te", "S", "W", "S", "S", "W", "S", "S", "W", "S", "S", "W", "S", "S", "W", "S", "S", "W", "S", "S", "W", "S"], "cell": [[8.460968, 0.0, 0.0], [-4.230483, 7.327413, 0.0], [0.0, 0.0, 27.999375]], "positions": [[0.0, 0.0, 7.0], [-0.0, 2.44247, 8.701821], [2.115241, 1.221235, 10.690579], [0.0, 0.0, 12.679337], [-0.0, 2.44247, 14.381159], [-2.115242, 3.663706, 7.0], [-2.115242, 6.106177, 8.701821], [-0.0, 4.884942, 10.690579], [-2.115242, 3.663706, 12.679337], [-2.115242, 6.106177, 14.381159], [4.230484, 0.0, 7.0], [4.230484, 2.44247, 8.701821], [6.345725, 1.221235, 10.690579], [4.230484, 0.0, 12.679337], [4.230484, 2.44247, 14.381159], [2.115242, 3.663706, 7.0], [2.115242, 6.106177, 8.701821], [4.230484, 4.884942, 10.690579], [2.115242, 3.663706, 12.679337], [2.115242, 6.106177, 14.381159], [4.540484, 2.612471, 20.999375], [5.144839, 4.357093, 19.436267], [4.540484, 2.612471, 17.873159], [0.914356, 6.799564, 20.999375], [5.749194, 1.216773, 19.436267], [0.914356, 6.799564, 17.873159], [1.51871, 3.659244, 20.999375], [2.123065, 5.403866, 19.436267], [1.51871, 3.659244, 17.873159], [2.123065, 0.518924, 20.999375], [2.72742, 2.263547, 19.436267], [2.123065, 0.518924, 17.873159], [-1.503064, 4.706017, 20.999375], [-0.898709, 6.45064, 19.436267], [-1.503064, 4.706017, 17.873159], [7.562259, 1.565697, 20.999375], [-0.294355, 3.31032, 19.436267], [7.562259, 1.565697, 17.873159], [3.93613, 5.75279, 20.999375], [0.31, 0.17, 19.436267], [3.93613, 5.75279, 17.873159]]}, "relaxed": {"symbols": ["Te", "Sb", "Te", "Sb", "Te", "Te", "Sb", "Te", "Sb", "Te", "Te", "Sb", "Te", "Sb", "Te", "Te", "Sb", "Te", "Sb", "Te", "S", "W", "S", "S", "W", "S", "S", "W", "S", "S", "W", "S", "S", "W", "S", "S", "W", "S", "S", "W", "S"], "cell": [[8.460968, 0.0, 0.0], [-4.230483, 7.327413, 0.0], [0.0, 0.0, 28.042623]], "positions": [[-0.000196, -1.8e-05, 7.0], [0.000124, 2.442866, 8.712252], [2.115135, 1.22107, 10.702006], [0.000542, -0.001294, 12.688549], [0.004511, 2.446909, 14.406209], [6.345545, 3.663486, 7.000016], [-2.115633, 6.105937, 8.713022], [-0.000609, 4.88457, 10.701426], [6.34667, 3.665737, 12.685857], [-2.117134, 6.106373, 14.408097], [4.230691, 0.000674, 7.000062], [4.230486, 2.442088, 8.711887], [6.345526, 1.220836, 10.702683], [4.230763, 0.00012, 12.686058], [4.22597, 2.43983, 14.39561], [2.115473, 3.66359, 7.000127], [2.115393, 6.10655, 8.712119], [4.231515, 4.886202, 10.702229], [2.113484, 3.663113, 12.685843], [2.117219, 6.104444, 14.407099], [4.539071, 2.613176, 21.042623], [5.14553, 4.35842, 19.486047], [4.542184, 2.613386, 17.942684], [0.914312, 6.797093, 21.038875], [5.749022, 1.215918, 19.488538], [0.910607, 6.80205, 17.92816], [1.518944, 3.660836, 21.037311], [2.122923, 5.404431, 19.480404], [1.520503, 3.660679, 17.922467], [2.123748, 0.51968, 21.038319], [2.726287, 2.264449, 19.484417], [2.123668, 0.521834, 17.923961], [-1.502265, 4.704881, 21.038524], [-0.899858, 6.45085, 19.482516], [-1.501761, 4.702894, 17.927517], [-0.897033, 1.564479, 21.039602], [-0.293099, 3.308912, 19.482316], [-0.901894, 1.560967, 17.930615], [3.933948, 5.754257, 21.037804], [0.310791, 0.169313, 19.482267], [3.937618, 5.75183, 17.923529]]}}, "run_times": ["r²SCAN+rVV10 relaxation of a free sheet in VASP, on 8×8 k-points (5 atoms): 645 s on 16 vCPUs (Intel Xeon).", "r²SCAN and HSE06 bands of a free sheet in VASP, on 12×12 k-points (5 atoms): 214 s on 16 vCPUs (Intel Xeon).", "r²SCAN bands of a free sheet with spin–orbit coupling in VASP, on 24×24 k-points (5 atoms): 425 s on 16 vCPUs (AMD EPYC).", "r²SCAN+rVV10 relaxation of a free sheet in VASP, on 10×10 k-points (3 atoms): 177 s on 16 vCPUs (AMD EPYC).", "r²SCAN and HSE06 bands of a free sheet in VASP, on 18×18 k-points (3 atoms): 328 s on 16 vCPUs (AMD EPYC).", "r²SCAN bands of a free sheet with spin–orbit coupling in VASP, on 36×36 k-points (3 atoms): 400 s on 16 vCPUs (AMD EPYC).", "r²SCAN+rVV10 search for the stack's spacing in VASP, on 3×3 k-points (41 atoms): 1,347 s on 16 vCPUs (Intel Xeon).", "r²SCAN+rVV10 relaxation of the stack in VASP, on 3×3 k-points (41 atoms): 1,551 s on 16 vCPUs (AMD EPYC).", "r²SCAN+rVV10 energy and dipole of the stack in VASP, on 3×3 k-points (41 atoms): 784 s on 16 vCPUs (Intel Xeon).", "r²SCAN+rVV10 energy and dipole of the stack's lower sheet in VASP, on 3×3 k-points (20 atoms): 323 s on 16 vCPUs (AMD EPYC).", "r²SCAN+rVV10 energy and dipole of the stack's upper sheet in VASP, on 3×3 k-points (21 atoms): 602 s on 16 vCPUs (AMD EPYC)."]}